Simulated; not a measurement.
{"formula": "Y5Ga3", "space_group": "P4/ncc", "property": "surface energy and work function", "of": {"face": "(1 0 0)", "termination": "Y, with Y at 0.12 Å and Ga at 0.42 Å beneath it as cut"}, "method": {"name": "r²SCAN on a slab", "program": "dft", "known_error": "In our r²SCAN tests on four faces of Fe and Ni, work functions were 0.25 to 1.0 eV too low, and Fe's mean surface energy matched measurement; other magnets' are untested."}, "notes": ["The slab was started in the crystal's magnetic order, and no other was tried at the face.", "The surface stress is rough: in our test on one face of a metal, it went from 0.8 to 1.9 N/m with the mesh and the thickness.", "The cut breaks 18.5 Y–Ga (3.04 to 3.24 Å) and 18.5 Y–Y (3.42 to 3.90 Å) bonds per nm², for the two new faces together.", "The slab is bare and stoichiometric. A learned potential (PET-OMat) chose its cut and starting positions, from which r²SCAN relaxed it. A reconstruction may have been missed, and no other thickness was tried."], "caution": "The crystal's structure or ground state is in some doubt; see the notes after the results.", "structure": {"origin_choice": 2, "cell": {"a": 7.644, "c": 14.175}, "sites": [["Y", "4c", 0.25, 0.25, 0.2363], ["Y", "16g", 0.0878, 0.5726, 0.3961], ["Ga", "4c", 0.25, 0.25, 0.0044], ["Ga", "8f", 0.1282, 0.8718, 0.25]], "relaxed_in": "r²SCAN", "starting_structure": "a measured one from the Crystallography Open Database", "slab": {"atoms": 64, "thickness_A": 15.3, "surface_cell": {"a": 7.64, "b": 14.18, "gamma": 90.0}}}, "values": {"surface_energy_J_per_m2": 1.21, "work_function_eV": 3.04, "tensile_surface_stress_averaged_over_directions_N_per_m": 0.7, "outer_atoms_move_out_from_slab_middle_A": {"Y": -0.33}}, "ground_state": {"method": "r²SCAN", "program": "dft", "energy_above_hull_meV_per_atom": 10, "magnetic_order": "ferromagnetic", "kind_of_order_is_decided_in_this_method": false}, "notes_on_the_results": {"notes": ["The remaining notes are on the crystal's structure and ground state.", "The magnetic order is undecided, since the lowest states are too close to rank with confidence. DFT often gives a metal weak moments that the real one lacks, so this one's may not be real."]}, "run_times": {"this_property": ["The learned potential PET-OMat, first guess at the structure, which DFT may not use (32 atoms): 10 s on 4 vCPUs (AMD EPYC).", "The learned potential PET-OMat, screening and relaxations of candidate slabs, 3 runs (at most 96 atoms): from 51 s (1 face) to 4.5 min (11 faces) on 16 vCPUs (Intel Xeon), summing to 6.2 min.", "r²SCAN relaxation in a fixed cell, 5 runs (spin-polarised, cell with vacuum): from 56 s (32 atoms, 25 k-points, 6 steps) to 19 min (64 atoms, 15 k-points, 6 steps) on 16 vCPUs, summing to 34 min.", "r²SCAN single point, 8 runs (spin-polarised): from 3.0 min (32 atoms, 64 k-points, cell with vacuum) to 29 min (64 atoms, 32 k-points, cell with vacuum) on 16 vCPUs, summing to 97 min.", "Together these used 37 vCPU-hours.", "These runs were for 5 cuts of its faces together."]}}